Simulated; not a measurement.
{"material": "A free film of monoclinic (P2₁/c) ZrO2 with (-111) faces, 6 layers of cations thick, at its crystal's own lattice, bare, doped with 1 × (2 Sc for Zr and 1 O vacancy) in the cell", "series": ["A free film of monoclinic (P2₁/c) ZrO2 with (-111) faces, 6 layers of cations thick, at its crystal's own lattice, bare, doped with 1 × (a dopant's neutral group) in the cell. What changes is the dopant.", "A free film of a compound in the phase monoclinic (P2₁/c) with (-111) faces, 6 layers of cations thick, at its crystal's own lattice, bare, doped with 1 × (2 Sc for the host's cation and 1 O vacancy) in the cell. What changes is the compound.", "A free film of ZrO2, 6 layers of cations thick, with 4 in each, at its crystal's own lattice, doped with 1 × (2 Sc for Zr and 1 O vacancy) in the cell. What changes is the phase and its face."], "method": "Plane-wave PAW DFT in VASP 6.6.1, with static nuclei and a 600 eV cutoff, on a neutral periodic film of Zr22Sc2O47 with 14 Å of vacuum and a dipole correction. It was cut from the crystal's r²SCAN+rVV10 structure (indexed on a cell of 5.130, 5.234 and 5.291 Å at 90.0°, 99.1° and 90.0°), with a face of 6.760 × 7.328 Å at 63.6°. Energies are on a 1×2 k-mesh that is shifted off Γ. Levels are on a 2×2 one with Γ, which can miss a band's edge, and so are HSE06's energies, as differences from r²SCAN+rVV10's. One-shot HSE06 is HSE06's energy and levels on r²SCAN+rVV10's orbitals, without self-consistency. There is no vibrational energy, substrate or electrode. The cell has 24 cation sites, 4 in each layer, so the dopants aren't dilute. At each depth the learned potential PET-MAD, with an electrostatic term of ours, searched their sites and surroundings, from the undoped film's r²SCAN+rVV10 structure. The dopants stay in the named layers of cations, or for an anion beside them, and anything that only balances their charge may lie about a layer further. The middle is only 2 layers under a face's, so it isn't the bulk. It is both central layers, which dopants may share, so the sign of the vacuum's step there can depend on which the search took. r²SCAN+rVV10 relaxed the lowest few, with every atom free and steps from PET-MAD, and the other functionals' values are single points on the lowest that keeps the phase, or failing that the lowest. For the solution energy the undoped film takes up 2 cations of bixbyite Sc2O3 and gives off 2 cations of monoclinic ZrO2. By our own mark, a doped film keeps its phase if the bonds of the half of its cations that lie furthest from the dopants are, as vectors, within 0.16 Å of the undoped film's on average.", "known_errors": ["r²SCAN+rVV10's segregation energies, against 4 estimated from annealed surfaces (Y in ZrO2 and Al2O3, Ca in MgO and Mg in Al2O3): 143% off on average (our mark is 50%), and 3 are too large in size; 4 of 4 have the right sign. This missed our marks. Their trends across dopants, and the solution energies, are unchecked.", "The crystals' ionisation energies in HSE06, one-shot or self-consistent, against 9 from photoemission on oxides and GaN: 7% off on average (our mark is 10%), and 3 are too large in size; the changes between them are 71% off (mark 50%), and 24 of 27 go the right way. This missed our marks.", "A search with twice the effort, from another seed, found a lower form, by over 0.05 eV a cell, in 3 of 35 of the dopants' depths that keep their phase. The largest gain was 1.05 eV a cell, or 70% of their mean solution energy.", "In PBEsol, Quantum ESPRESSO's energies for each area differ from VASP's by 1.1% on average, in 82 of our bare films.", "On average over the 319 of our bare ZrO2 films that had both, one-shot HSE06 differs from self-consistent HSE06 by 0.2% in the energy for each area, +0.05 eV (+0.6%) in the ionisation energy and +0.12 eV (+2.4%) in the gap.", "A dopant's own empty level may be further off. One-shot gaps are wider than self-consistent ones by 10% in TiO2, 32% in CeO2, and within 5% of them in our other compounds that had both.", "A doped film often has several nearly tied forms, and which is lowest can change the vacuum's step by 1 eV, or as much as its whole size."], "doubts": ["Some of these results are doubtful; see the notes after them."], "thickness_at_the_crystal's_density_nm": 1.9, "segregation_energy_eV_per_Sc": {"about": "The film's energy with the dopants there, over that with them in its middle.", "in the top layer": {"r²SCAN+rVV10": -0.663, "r²SCAN": -0.592, "PBEsol": -0.571, "LDA": -0.649, "one-shot HSE06": -0.559, "methods_agree_on_the_sign": "yes"}, "in the second layer": {"r²SCAN+rVV10": -0.366, "r²SCAN": -0.296, "PBEsol": -0.297, "LDA": -0.395, "one-shot HSE06": -0.291, "methods_agree_on_the_sign": "yes"}}, "about_the_edges": "Against the vacuum beside each face. The film's own edges are its last filled and first empty levels, wherever in the film they lie.", "the_undoped_film's_own_edges_eV": {"r²SCAN+rVV10": {"top": {"ionisation_energy": 6.85, "electron_affinity": 2.96}, "bottom": {"ionisation_energy": 6.85, "electron_affinity": 2.95}, "gap": 3.89}, "one-shot HSE06": {"top": {"ionisation_energy": 7.6, "electron_affinity": 2.52}, "bottom": {"ionisation_energy": 7.59, "electron_affinity": 2.52}, "gap": 5.08}}, "about_the_sites": "Coordinations are Hoppe's effective ones, with their weighted bond lengths, and charges are Bader's. A vacancy's place is the undoped film's O site that is left over when the others are paired with the doped film's anions. Those often move so that two or more sites share the vacancy, and another of them, a few Å away, could then as well have been given.", "with_the_dopants": {"in the top layer": {"search": "PET-MAD relaxed 803 starts, of which 0 left the phase, and r²SCAN+rVV10 relaxed 3. Of PET-MAD's starts, 7 came from the forms that like dopants or hosts take. The others ended +0.18 and +0.24 eV from this one.", "r²SCAN+rVV10_change_in_the_bonds_far_from_them_A": 0.01, "that_change_in_each_layer_from_the_top_A": [0.37, 0.07, 0.02, 0.01, 0.01, 0.01], "solution_energy_eV_per_Sc": {"r²SCAN+rVV10": 0.138, "r²SCAN": 0.149, "PBEsol": 0.145, "LDA": 0.153, "one-shot HSE06": 0.164, "methods_agree_on_the_sign": "yes"}, "change_from_the_undoped_film_in_the_top's_vacuum_over_the_bottom's_eV": {"r²SCAN+rVV10": -0.73, "r²SCAN": -0.73, "PBEsol": -0.69, "LDA": -0.68}, "the_film's_own_edges_eV": {"r²SCAN+rVV10": {"top": {"ionisation_energy": 6.12, "electron_affinity": 2.22}, "bottom": {"ionisation_energy": 6.85, "electron_affinity": 2.94}, "gap": 3.9}, "one-shot HSE06": {"top": {"ionisation_energy": 6.87, "electron_affinity": 1.78}, "bottom": {"ionisation_energy": 7.6, "electron_affinity": 2.5}, "gap": 5.09}}, "r²SCAN+rVV10_sites": [{"what": "Sc", "depth_under_the_top_layer_A": 0.36, "coordination": 5.9, "bond_A": 2.127, "bader_charge_e": 2.09}, {"what": "Sc", "depth_under_the_top_layer_A": -0.24, "distances_to_those_before_A": [3.26], "coordination": 4.7, "bond_A": 2.094, "bader_charge_e": 2.1}, {"what": "O vacancy", "depth_under_the_top_layer_A": -1.31, "distances_to_those_before_A": [2.29, 2.27]}]}, "in the second layer": {"search": "PET-MAD relaxed 820 starts, of which 1 left the phase, and r²SCAN+rVV10 relaxed 5. Of PET-MAD's starts, 10 came from the forms that like dopants or hosts take. The others ended +0.27, +0.48, +0.58 and +0.66 eV from this one.", "r²SCAN+rVV10_change_in_the_bonds_far_from_them_A": 0.06, "that_change_in_each_layer_from_the_top_A": [0.82, 0.33, 0.16, 0.08, 0.05, 0.03], "solution_energy_eV_per_Sc": {"r²SCAN+rVV10": 0.435, "r²SCAN": 0.446, "PBEsol": 0.419, "LDA": 0.407, "one-shot HSE06": 0.432, "methods_agree_on_the_sign": "yes"}, "change_from_the_undoped_film_in_the_top's_vacuum_over_the_bottom's_eV": {"r²SCAN+rVV10": -0.63, "r²SCAN": -0.63, "PBEsol": -0.58, "LDA": -0.58}, "the_film's_own_edges_eV": {"r²SCAN+rVV10": {"top": {"ionisation_energy": 6.21, "electron_affinity": 2.31}, "bottom": {"ionisation_energy": 6.84, "electron_affinity": 2.94}, "gap": 3.9}, "one-shot HSE06": {"top": {"ionisation_energy": 6.96, "electron_affinity": 1.83}, "bottom": {"ionisation_energy": 7.59, "electron_affinity": 2.46}, "gap": 5.13}}, "r²SCAN+rVV10_sites": [{"what": "Sc", "depth_under_the_top_layer_A": 2.96, "coordination": 6.6, "bond_A": 2.177, "bader_charge_e": 2.13}, {"what": "Sc", "depth_under_the_top_layer_A": 2.77, "distances_to_those_before_A": [3.4], "coordination": 6.5, "bond_A": 2.174, "bader_charge_e": 2.12}, {"what": "O vacancy", "depth_under_the_top_layer_A": -0.57, "distances_to_those_before_A": [4.74, 4.72]}]}, "in the middle": {"search": "PET-MAD relaxed 852 starts, of which 5 left the phase, and r²SCAN+rVV10 relaxed 3. Of PET-MAD's starts, 9 came from the forms that like dopants or hosts take. The others ended +0.07 and +0.17 eV from this one.", "r²SCAN+rVV10_change_in_the_bonds_far_from_them_A": 0.05, "that_change_in_each_layer_from_the_top_A": [0.06, 0.08, 0.24, 0.28, 0.04, 0.03], "solution_energy_eV_per_Sc": {"r²SCAN+rVV10": 0.801, "r²SCAN": 0.741, "PBEsol": 0.716, "LDA": 0.802, "one-shot HSE06": 0.723, "methods_agree_on_the_sign": "yes"}, "change_from_the_undoped_film_in_the_top's_vacuum_over_the_bottom's_eV": {"r²SCAN+rVV10": 0.12, "r²SCAN": 0.12, "PBEsol": 0.11, "LDA": 0.11}, "the_film's_own_edges_eV": {"r²SCAN+rVV10": {"top": {"ionisation_energy": 6.85, "electron_affinity": 3.18}, "bottom": {"ionisation_energy": 6.73, "electron_affinity": 3.06}, "gap": 3.68}, "one-shot HSE06": {"top": {"ionisation_energy": 7.6, "electron_affinity": 2.62}, "bottom": {"ionisation_energy": 7.48, "electron_affinity": 2.5}, "gap": 4.98}}, "r²SCAN+rVV10_sites": [{"what": "Sc", "depth_under_the_top_layer_A": 10.01, "coordination": 5.8, "bond_A": 2.111, "bader_charge_e": 2.09}, {"what": "Sc", "depth_under_the_top_layer_A": 6.07, "distances_to_those_before_A": [4.3], "coordination": 5.9, "bond_A": 2.116, "bader_charge_e": 2.1}, {"what": "O vacancy", "depth_under_the_top_layer_A": 8.27, "distances_to_those_before_A": [2.25, 2.26]}]}}, "r²SCAN+rVV10_structure_with_the_dopants_in_the_top_layer": {"cell_A": [[6.76, 0.0, 0.0], [3.255, 6.566, 0.0], [0.0, 0.0, 31.8]], "fractional_positions": {"O": "0.8406 0.9897 0.7799; 0.3700 0.5089 0.7794; 0.0977 0.1546 0.7686; 0.8154 0.5365 0.7649; 0.4905 0.1772 0.7343; 0.0423 0.6969 0.7259; 0.4234 0.8116 0.7213; 0.7843 0.2530 0.6983; 0.1428 0.3570 0.6854; 0.7045 0.8825 0.6766; 0.3857 0.5264 0.6622; 0.1102 0.9069 0.6539; 0.7914 0.5511 0.6363; 0.3479 0.0767 0.6307; 0.7159 0.1901 0.6190; 0.0869 0.6087 0.5961; 0.4461 0.7286 0.5852; 0.0070 0.2505 0.5790; 0.6886 0.8984 0.5640; 0.4123 0.2743 0.5521; 0.0938 0.9219 0.5366; 0.6542 0.4437 0.5305; 0.0107 0.5662 0.5185; 0.3932 0.9733 0.4974; 0.7502 0.0957 0.4853; 0.3106 0.6183 0.4792; 0.9920 0.2661 0.4645; 0.7153 0.6410 0.4515; 0.3980 0.2892 0.4372; 0.9577 0.8112 0.4309; 0.3152 0.9351 0.4190; 0.6944 0.3425 0.3974; 0.0573 0.4610 0.3858; 0.6136 0.9877 0.3796; 0.2992 0.6320 0.3655; 0.0202 0.0104 0.3521; 0.7068 0.6577 0.3375; 0.2617 0.1811 0.3306; 0.6207 0.2923 0.3185; 0.0095 0.7070 0.2986; 0.3622 0.8359 0.2876; 0.9164 0.3601 0.2814; 0.5929 0.0043 0.2563; 0.3246 0.3673 0.2489; 0.0261 0.0339 0.2370; 0.5600 0.5452 0.2338; 0.9388 0.6770 0.2201", "Sc": "0.1830 0.8337 0.7616; 0.7057 0.8423 0.7426", "Zr": "0.7281 0.2893 0.7602; 0.1649 0.3910 0.7518; 0.5062 0.2164 0.6686; 0.0291 0.6665 0.6589; 0.4645 0.7682 0.6573; 0.9901 0.2155 0.6463; 0.8058 0.5887 0.5686; 0.3338 0.0340 0.5604; 0.7677 0.1368 0.5553; 0.2930 0.5851 0.5468; 0.1121 0.9556 0.4686; 0.6366 0.4025 0.4607; 0.0710 0.5047 0.4558; 0.5959 0.9514 0.4473; 0.4153 0.3230 0.3698; 0.9409 0.7718 0.3613; 0.3806 0.8671 0.3552; 0.8986 0.3234 0.3479; 0.2394 0.1392 0.2652; 0.7296 0.6896 0.2649; 0.6797 0.2476 0.2565; 0.1934 0.6913 0.2480"}}, "notes_on_the_results": {"doubts": ["With the dopants in the second layer, the O vacancy has ended at or partly at the top face, so the values there include its own segregation."]}, "run_times": ["a crystal's r²SCAN+rVV10 relaxation in VASP, with steps from PET-MAD, 2 runs (12 to 40 atoms): 274 to 2,091 s each on 16 vCPUs (AMD EPYC).", "a search of the faces with the learned potential PET-MAD, 2 runs (72 atoms): 107 to 313 s each on 16 vCPUs (Intel Xeon).", "a film's r²SCAN+rVV10 relaxation in VASP, with steps from PET-MAD, 13 runs (71 to 72 atoms): 894 to 2,387 s each on 16 vCPUs (AMD EPYC, Intel Xeon).", "a search of the dopants' sites with the learned potential PET-MAD, 12 runs (71 atoms): 196 to 702 s each on 32 vCPUs (AMD EPYC, Intel Xeon).", "a search of the dopants' sites with the learned potential PET-MAD, 5 runs (71 atoms): 27 to 118 s each on 8 vCPUs (AMD EPYC, Intel Xeon).", "a film's single points in VASP, in r²SCAN+rVV10, r²SCAN, PBEsol and the LDA, with Bader's charges by critic2, 4 runs (71 to 72 atoms): 1,437 to 2,265 s each on 16 vCPUs (AMD EPYC, Intel Xeon).", "a film's one-shot HSE06 single point in VASP, after one in r²SCAN+rVV10, 4 runs (71 to 72 atoms): 1,086 to 2,020 s each on 32 vCPUs (AMD EPYC, Intel Xeon).", "a crystal's single points in VASP, in r²SCAN+rVV10, r²SCAN, PBEsol and the LDA, with Bader's charges by critic2 (12 atoms): 253 s on 8 vCPUs (AMD EPYC).", "a crystal's one-shot HSE06 single point in VASP, after one in r²SCAN+rVV10, 2 runs (12 atoms): 197 to 276 s each on 8 vCPUs (AMD EPYC).", "a crystal's single points in VASP, in r²SCAN+rVV10, r²SCAN, PBEsol and the LDA, with Bader's charges by critic2, 2 runs (12 to 40 atoms): 179 to 1,396 s each on 16 vCPUs (AMD EPYC).", "a crystal's one-shot HSE06 single point in VASP, after one in r²SCAN+rVV10 (40 atoms): 729 s on 16 vCPUs (AMD EPYC)."]}